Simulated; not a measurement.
{"material": "amorphous Hf₀.₆Be₀.₄O₁.₆ on GaN", "family": "amorphous insulators on GaN and silicon carbide", "design": {"channel": "GaN", "host": "Hf", "guest": "Be", "share": 0.4, "nitrogen": 0}, "what": "one periodic stack of amorphous Hf₀.₆Be₀.₄O₁.₆ and GaN(0001), with two interfaces", "formula": "Be18Ga120Hf27H18N120O81", "method": "Quenched from the melt with the learned potential PET-MAD, and partly relaxed in r²SCAN with the channel's inner planes held. The barriers use this stack's line-up, HSE06 edges for the channel, and dielectric-dependent PBE0 edges for the vibrating glass. The channel is two mirrored halves, whose backs are capped with hydrogen and face each other across a gap.", "check_against_measurements": {"summary": "Barriers for holes were compared with 18 photoemission values from three groups, mostly of simple oxides on GaN. A change of insulator within one group's values was 0.63 eV off, against 1.03 eV for predicting no change, but among the metal oxides alone it was hardly better than predicting no change. Barriers for electrons failed the same check (1.6 eV off, no better than no change), and oxynitrides, the interface's own dipole and the other properties are unchecked.", "properties": {"barrier for holes": {"bar": "missed, with an error in a change of 0.63 eV, where 0.5 was allowed and predicting no change gives 1.03", "least_change_taken_as_resolved": "0.65 eV"}}, "failed": {"barrier for electrons": "an error in a change of 1.63 eV, against a bar of 0.50 and 1.60 for predicting no change"}}, "known_limit": "Against 12 measured cases on GaN and SiC, ten of this method's conduction edges were within about 0.8 eV, as often high as low. MgO's was about 3 eV too low, and that of an oxide of Al and Ti 1.5 eV too high. So a change in the barrier for electrons between insulators was no better than predicting none.", "caveats": ["By our own rule, a cell is partly crystallised if its cations' strongest Bragg peak is over half a perfect crystal's. Glassy ones have 0.15 to 0.4 of it, and some lie between.", "The hybrid's gaps of these glasses can miss those of real films by about 2 eV either way. Silica's is 9.9 eV against a measured 8.9 (Afanas'ev and Stesmans, 2000), and MgO's barriers on GaN are 2.3 eV for holes and 0.1 for electrons, against a measured 1.2 and 2.8 (Supardan and colleagues, 2019)."], "against_photoemission": "This very pair wasn't compared. In the check's HfO₂ on GaN, the barrier for holes is 0.31 eV above the median of 2 series of measurements (whose values span 1.3 eV). This design may miss by another amount.", "quench_ps": 13.8, "partly_crystallised": false, "strongest_bragg_peak_of_the_cations": 0.213, "barriers_ev": {"electrons": 2.144, "holes": 1.025}, "r2scan_gap_at_one_k_point_ev": 2.401, "largest_force_left_ev_angstrom": 0.089, "structure_from_learned_potential": {"lattice_angstrom": [[9.567, 5.524, 0.0], [-9.567, 5.524, 0.0], [0.0, 0.0, 45.202]], "sites_fractional": [["Ga", 0.0043, 0.5035, 0.6178], ["Ga", 0.1739, 0.8376, 0.6196], ["Ga", 0.0017, 0.0041, 0.6195], ["Ga", 0.1595, 0.3324, 0.6204], ["Ga", 0.3385, 0.6636, 0.6243], ["Ga", 0.3329, 0.1733, 0.6197], ["Ga", 0.5084, 0.5026, 0.6205], ["Ga", 0.6722, 0.8379, 0.6199], ["Ga", 0.5007, 0.0062, 0.6206], ["Ga", 0.6708, 0.3375, 0.6204], ["Ga", 0.8394, 0.6678, 0.62], ["Ga", 0.835, 0.171, 0.6196], ["N", 0.178, 0.6726, 0.6069], ["N", 0.3357, 0.0064, 0.6057], ["N", 0.1667, 0.1701, 0.6057], ["N", 0.335, 0.497, 0.608], ["N", 0.5005, 0.8361, 0.6084], ["N", 0.5027, 0.335, 0.6065], ["N", 0.6737, 0.671, 0.6058], ["N", 0.8355, 0.004, 0.6061], ["N", 0.6673, 0.1698, 0.6062], ["N", 0.8357, 0.5022, 0.6053], ["N", 0.0039, 0.8352, 0.6068], ["N", 0.9995, 0.3352, 0.6046], ["Ga", 0.1695, 0.668, 0.5635], ["Ga", 0.3338, 0.0009, 0.563], ["Ga", 0.1668, 0.1673, 0.5629], ["Ga", 0.3335, 0.4998, 0.5641], ["Ga", 0.4992, 0.8333, 0.5642], ["Ga", 0.5004, 0.3336, 0.5632], ["Ga", 0.6677, 0.6672, 0.563], ["Ga", 0.8334, 0.0004, 0.563], ["Ga", 0.6666, 0.1671, 0.5632], ["Ga", 0.8332, 0.5002, 0.5626], ["Ga", 0.0003, 0.8332, 0.5632], ["Ga", 0.9999, 0.3331, 0.5624], ["N", 0.0, 0.5, 0.5491], ["N", 0.1667, 0.8333, 0.5491], ["N", 0.0, 0.0, 0.5491], ["N", 0.1667, 0.3333, 0.5491], ["N", 0.3333, 0.6667, 0.5491], ["N", 0.3333, 0.1667, 0.5491], ["N", 0.5, 0.5, 0.5491], ["N", 0.6667, 0.8333, 0.5491], ["N", 0.5, 0.0, 0.5491], ["N", 0.6667, 0.3333, 0.5491], ["N", 0.8333, 0.6667, 0.5491], ["N", 0.8333, 0.1667, 0.5491], ["Ga", 0.0, 0.5, 0.5058], ["Ga", 0.1667, 0.8333, 0.5058], ["Ga", 0.0, 0.0, 0.5058], ["Ga", 0.1667, 0.3333, 0.5058], ["Ga", 0.3333, 0.6667, 0.5058], ["Ga", 0.3333, 0.1667, 0.5058], ["Ga", 0.5, 0.5, 0.5058], ["Ga", 0.6667, 0.8333, 0.5058], ["Ga", 0.5, 0.0, 0.5058], ["Ga", 0.6667, 0.3333, 0.5058], ["Ga", 0.8333, 0.6667, 0.5058], ["Ga", 0.8333, 0.1667, 0.5058], ["N", 0.1667, 0.6667, 0.4916], ["N", 0.3333, 1.0, 0.4916], ["N", 0.1667, 0.1667, 0.4916], ["N", 0.3333, 0.5, 0.4916], ["N", 0.5, 0.8333, 0.4916], ["N", 0.5, 0.3333, 0.4916], ["N", 0.6667, 0.6667, 0.4916], ["N", 0.8333, 1.0, 0.4916], ["N", 0.6667, 0.1667, 0.4916], ["N", 0.8333, 0.5, 0.4916], ["N", 0.0, 0.8333, 0.4916], ["N", 1.0, 0.3333, 0.4916], ["Ga", 0.1667, 0.6667, 0.4483], ["Ga", 0.3333, 1.0, 0.4483], ["Ga", 0.1667, 0.1667, 0.4483], ["Ga", 0.3333, 0.5, 0.4483], ["Ga", 0.5, 0.8333, 0.4483], ["Ga", 0.5, 0.3333, 0.4483], ["Ga", 0.6667, 0.6667, 0.4483], ["Ga", 0.8333, 1.0, 0.4483], ["Ga", 0.6667, 0.1667, 0.4483], ["Ga", 0.8333, 0.5, 0.4483], ["Ga", 0.0, 0.8333, 0.4483], ["Ga", 1.0, 0.3333, 0.4483], ["N", 0.0, 0.5, 0.4342], ["N", 0.1667, 0.8333, 0.4342], ["N", 0.0, 0.0, 0.4342], ["N", 0.1667, 0.3333, 0.4342], ["N", 0.3333, 0.6667, 0.4342], ["N", 0.3333, 0.1667, 0.4342], ["N", 0.5, 0.5, 0.4342], ["N", 0.6667, 0.8333, 0.4342], ["N", 0.5, 0.0, 0.4342], ["N", 0.6667, 0.3333, 0.4342], ["N", 0.8333, 0.6667, 0.4342], ["N", 0.8333, 0.1667, 0.4342], ["Ga", 0.0, 0.5, 0.3909], ["Ga", 0.1667, 0.8333, 0.3909], ["Ga", 0.0, 0.0, 0.3909], ["Ga", 0.1667, 0.3333, 0.3909], ["Ga", 0.3333, 0.6667, 0.3909], ["Ga", 0.3333, 0.1667, 0.3909], ["Ga", 0.5, 0.5, 0.3909], ["Ga", 0.6667, 0.8333, 0.3909], ["Ga", 0.5, 0.0, 0.3909], ["Ga", 0.6667, 0.3333, 0.3909], ["Ga", 0.8333, 0.6667, 0.3909], ["Ga", 0.8333, 0.1667, 0.3909], ["N", 0.1667, 0.6667, 0.3767], ["N", 0.3333, 1.0, 0.3767], ["N", 0.1667, 0.1667, 0.3767], ["N", 0.3333, 0.5, 0.3767], ["N", 0.5, 0.8333, 0.3767], ["N", 0.5, 0.3333, 0.3767], ["N", 0.6667, 0.6667, 0.3767], ["N", 0.8333, 1.0, 0.3767], ["N", 0.6667, 0.1667, 0.3767], ["N", 0.8333, 0.5, 0.3767], ["N", 0.0, 0.8333, 0.3767], ["N", 1.0, 0.3333, 0.3767], ["H", 0.3333, 1.0, 0.3542], ["H", 0.1667, 0.1667, 0.3542], ["H", 0.3333, 0.5, 0.3542], ["H", 0.5, 0.8333, 0.3542], ["H", 0.6667, 0.6667, 0.3542], ["H", 0.6667, 0.1667, 0.3542], ["H", 0.8333, 0.5, 0.3542], ["H", 0.0, 0.8333, 0.3542], ["H", 1.0, 0.3333, 0.3542], ["Ga", 0.9923, 0.4922, 0.0053], ["Ga", 0.1565, 0.8228, 0.9999], ["Ga", 0.9921, 0.9954, 0.9981], ["Ga", 0.1603, 0.3325, 0.0007], ["Ga", 0.3299, 0.666, 0.0029], ["Ga", 0.3277, 0.1643, 0.9992], ["Ga", 0.4968, 0.4972, 0.0001], ["Ga", 0.6651, 0.8376, 0.9996], ["Ga", 0.4972, 0.0001, 0.9997], ["Ga", 0.6604, 0.3269, 0.9984], ["Ga", 0.8227, 0.6605, 0.9988], ["Ga", 0.8343, 0.1643, 0.9986], ["N", 0.1616, 0.663, 0.016], ["N", 0.3253, 0.9945, 0.0125], ["N", 0.1589, 0.1622, 0.013], ["N", 0.3302, 0.4977, 0.0142], ["N", 0.4976, 0.8341, 0.0146], ["N", 0.4956, 0.3298, 0.014], ["N", 0.6609, 0.6674, 0.0134], ["N", 0.8314, 0.9983, 0.0143], ["N", 0.6666, 0.1637, 0.0134], ["N", 0.8238, 0.4964, 0.0139], ["N", 0.9922, 0.8287, 0.0131], ["N", 0.9954, 0.3261, 0.0165], ["Ga", 0.1666, 0.6671, 0.0585], ["Ga", 0.3324, 0.9994, 0.0567], ["Ga", 0.1653, 0.1656, 0.0567], ["Ga", 0.3331, 0.4993, 0.0576], ["Ga", 0.5008, 0.8343, 0.0576], ["Ga", 0.4997, 0.3327, 0.0571], ["Ga", 0.6661, 0.6672, 0.057], ["Ga", 0.8337, 0.0003, 0.0571], ["Ga", 0.6676, 0.1667, 0.0568], ["Ga", 0.8307, 0.4995, 0.0574], ["Ga", 0.9988, 0.8331, 0.0568], ["Ga", 0.9993, 0.331, 0.0585], ["N", 0.0, 0.5, 0.0716], ["N", 0.1667, 0.8333, 0.0716], ["N", 0.0, 0.0, 0.0716], ["N", 0.1667, 0.3333, 0.0716], ["N", 0.3333, 0.6667, 0.0716], ["N", 0.3333, 0.1667, 0.0716], ["N", 0.5, 0.5, 0.0716], ["N", 0.6667, 0.8333, 0.0716], ["N", 0.5, 0.0, 0.0716], ["N", 0.6667, 0.3333, 0.0716], ["N", 0.8333, 0.6667, 0.0716], ["N", 0.8333, 0.1667, 0.0716], ["Ga", 0.0, 0.5, 0.1149], ["Ga", 0.1667, 0.8333, 0.1149], ["Ga", 0.0, 0.0, 0.1149], ["Ga", 0.1667, 0.3333, 0.1149], ["Ga", 0.3333, 0.6667, 0.1149], ["Ga", 0.3333, 0.1667, 0.1149], ["Ga", 0.5, 0.5, 0.1149], ["Ga", 0.6667, 0.8333, 0.1149], ["Ga", 0.5, 0.0, 0.1149], ["Ga", 0.6667, 0.3333, 0.1149], ["Ga", 0.8333, 0.6667, 0.1149], ["Ga", 0.8333, 0.1667, 0.1149], ["N", 0.1667, 0.6667, 0.1291], ["N", 0.3333, 1.0, 0.1291], ["N", 0.1667, 0.1667, 0.1291], ["N", 0.3333, 0.5, 0.1291], ["N", 0.5, 0.8333, 0.1291], ["N", 0.5, 0.3333, 0.1291], ["N", 0.6667, 0.6667, 0.1291], ["N", 0.8333, 1.0, 0.1291], ["N", 0.6667, 0.1667, 0.1291], ["N", 0.8333, 0.5, 0.1291], ["N", 0.0, 0.8333, 0.1291], ["N", 1.0, 0.3333, 0.1291], ["Ga", 0.1667, 0.6667, 0.1724], ["Ga", 0.3333, 1.0, 0.1724], ["Ga", 0.1667, 0.1667, 0.1724], ["Ga", 0.3333, 0.5, 0.1724], ["Ga", 0.5, 0.8333, 0.1724], ["Ga", 0.5, 0.3333, 0.1724], ["Ga", 0.6667, 0.6667, 0.1724], ["Ga", 0.8333, 1.0, 0.1724], ["Ga", 0.6667, 0.1667, 0.1724], ["Ga", 0.8333, 0.5, 0.1724], ["Ga", 0.0, 0.8333, 0.1724], ["Ga", 1.0, 0.3333, 0.1724], ["N", 0.0, 0.5, 0.1865], ["N", 0.1667, 0.8333, 0.1865], ["N", 0.0, 0.0, 0.1865], ["N", 0.1667, 0.3333, 0.1865], ["N", 0.3333, 0.6667, 0.1865], ["N", 0.3333, 0.1667, 0.1865], ["N", 0.5, 0.5, 0.1865], ["N", 0.6667, 0.8333, 0.1865], ["N", 0.5, 0.0, 0.1865], ["N", 0.6667, 0.3333, 0.1865], ["N", 0.8333, 0.6667, 0.1865], ["N", 0.8333, 0.1667, 0.1865], ["Ga", 0.0, 0.5, 0.2298], ["Ga", 0.1667, 0.8333, 0.2298], ["Ga", 0.0, 0.0, 0.2298], ["Ga", 0.1667, 0.3333, 0.2298], ["Ga", 0.3333, 0.6667, 0.2298], ["Ga", 0.3333, 0.1667, 0.2298], ["Ga", 0.5, 0.5, 0.2298], ["Ga", 0.6667, 0.8333, 0.2298], ["Ga", 0.5, 0.0, 0.2298], ["Ga", 0.6667, 0.3333, 0.2298], ["Ga", 0.8333, 0.6667, 0.2298], ["Ga", 0.8333, 0.1667, 0.2298], ["N", 0.1667, 0.6667, 0.244], ["N", 0.3333, 1.0, 0.244], ["N", 0.1667, 0.1667, 0.244], ["N", 0.3333, 0.5, 0.244], ["N", 0.5, 0.8333, 0.244], ["N", 0.5, 0.3333, 0.244], ["N", 0.6667, 0.6667, 0.244], ["N", 0.8333, 1.0, 0.244], ["N", 0.6667, 0.1667, 0.244], ["N", 0.8333, 0.5, 0.244], ["N", 0.0, 0.8333, 0.244], ["N", 1.0, 0.3333, 0.244], ["H", 0.3333, 1.0, 0.2666], ["H", 0.1667, 0.1667, 0.2666], ["H", 0.3333, 0.5, 0.2666], ["H", 0.5, 0.8333, 0.2666], ["H", 0.6667, 0.6667, 0.2666], ["H", 0.6667, 0.1667, 0.2666], ["H", 0.8333, 0.5, 0.2666], ["H", 0.0, 0.8333, 0.2666], ["H", 1.0, 0.3333, 0.2666], ["Be", 0.9837, 0.8799, 0.8376], ["Be", 0.8744, 0.2902, 0.8465], ["O", 0.7047, 0.8992, 0.748], ["O", 0.6725, 0.0281, 0.7067], ["O", 0.5672, 0.6811, 0.8552], ["O", 0.854, 0.8032, 0.7115], ["O", 0.8471, 0.4107, 0.8549], ["O", 0.8377, 0.1864, 0.7518], ["O", 0.3254, 0.6894, 0.9622], ["O", 0.0122, 0.6437, 0.9072], ["Hf", 0.4899, 0.9714, 0.8572], ["Hf", 0.5509, 0.1561, 0.9276], ["O", 0.9815, 0.044, 0.7609], ["Hf", 0.3841, 0.6036, 0.8794], ["O", 0.0174, 0.4126, 0.9169], ["O", 0.9885, 0.163, 0.7074], ["Hf", 0.49, 0.828, 0.9356], ["O", 0.9544, 0.9597, 0.9565], ["O", 0.8194, 0.1743, 0.6599], ["O", 0.1611, 0.3498, 0.9587], ["O", 0.8132, 0.5289, 0.7254], ["Be", 0.9959, 0.3245, 0.9481], ["O", 0.2415, 0.4349, 0.8571], ["O", 0.4684, 0.9104, 0.8153], ["O", 0.6272, 0.6929, 0.7805], ["O", 0.8594, 0.3381, 0.7046], ["O", 0.2007, 0.7439, 0.7995], ["Hf", 0.266, 0.1782, 0.8076], ["O", 0.6939, 0.9973, 0.8585], ["O", 0.6711, 0.8819, 0.9592], ["O", 0.2906, 0.6772, 0.9086], ["Be", 0.5423, 0.6601, 0.67], ["O", 0.0294, 0.5165, 0.6568], ["O", 0.6626, 0.302, 0.7762], ["O", 0.7326, 0.2114, 0.9051], ["O", 0.484, 0.0517, 0.6606], ["O", 0.6404, 0.4743, 0.8248], ["Be", 0.2328, 0.0799, 0.9095], ["O", 0.3114, 0.1604, 0.6614], ["O", 0.8116, 0.0047, 0.9078], ["Hf", 0.4641, 0.1242, 0.76], ["Hf", 0.1164, 0.9661, 0.7525], ["O", 0.9325, 0.225, 0.8687], ["O", 0.1697, 0.182, 0.9076], ["O", 0.363, 0.3991, 0.8068], ["O", 0.1028, 0.2867, 0.6598], ["Hf", 0.3056, 0.326, 0.937], ["O", 0.0511, 0.7423, 0.7178], ["O", 0.3615, 0.7001, 0.7477], ["Be", 0.8858, 0.6911, 0.7335], ["O", 0.2839, 0.1859, 0.8528], ["O", 0.6655, 0.8149, 0.6601], ["O", 0.8586, 0.6499, 0.6632], ["Hf", 0.0149, 0.8529, 0.6829], ["O", 0.8265, 0.8095, 0.827], ["O", 0.3095, 0.9742, 0.8627], ["Hf", 0.9694, 0.8091, 0.9344], ["O", 0.3155, 0.7432, 0.856], ["Hf", 0.1784, 0.6994, 0.7537], ["Be", 0.3866, 0.144, 0.8686], ["Be", 0.2374, 0.3892, 0.8245], ["O", 0.3788, 0.6348, 0.6637], ["O", 0.5659, 0.7314, 0.9086], ["Be", 0.6945, 0.5133, 0.6677], ["O", 0.8138, 0.7495, 0.903], ["O", 0.4207, 0.4672, 0.9044], ["O", 0.635, 0.2932, 0.9589], ["Be", 0.7991, 0.1208, 0.8898], ["Hf", 0.5421, 0.5772, 0.816], ["O", 0.1443, 0.0225, 0.7094], ["Hf", 0.5284, 0.8255, 0.7798], ["Hf", 0.716, 0.8691, 0.7037], ["O", 0.995, 0.4577, 0.9662], ["O", 0.5464, 0.6829, 0.7061], ["O", 0.795, 0.6537, 0.9572], ["O", 0.0013, 0.9981, 0.6603], ["O", 0.8791, 0.1669, 0.9585], ["Hf", 0.1808, 0.2047, 0.689], ["Be", 0.9453, 0.142, 0.7415], ["O", 0.4461, 0.1705, 0.8049], ["Hf", 0.6463, 0.3018, 0.8219], ["Be", 0.3314, 0.0281, 0.6653], ["Hf", 0.66, 0.186, 0.6864], ["O", 0.4003, 0.6613, 0.8076], ["O", 0.4908, 0.4901, 0.9588], ["Be", 0.8311, 0.0109, 0.9437], ["O", 0.5446, 0.1774, 0.8576], ["O", 0.1943, 0.8791, 0.6606], ["Be", 0.1315, 0.8234, 0.8131], ["O", 0.5533, 0.0061, 0.7603], ["O", 0.6846, 0.3672, 0.6617], ["Hf", 0.1302, 0.6062, 0.9389], ["O", 0.395, 0.1629, 0.9048], ["O", 0.2742, 0.9188, 0.7525], ["O", 0.0053, 0.5159, 0.7638], ["O", 0.978, 0.9852, 0.862], ["Hf", 0.826, 0.3673, 0.7495], ["O", 0.3182, 0.1788, 0.9589], ["O", 0.2907, 0.3853, 0.7093], ["O", 0.0502, 0.7784, 0.8439], ["Hf", 0.1688, 0.789, 0.8769], ["Hf", 0.9694, 0.5426, 0.6944], ["Hf", 0.6323, 0.5817, 0.9241], ["Be", 0.6949, 0.0457, 0.7432], ["Hf", 0.7631, 0.8577, 0.8733], ["O", 0.2859, 0.1566, 0.7622], ["Hf", 0.3326, 0.5791, 0.7081], ["O", 0.7743, 0.2087, 0.8214], ["O", 0.5607, 0.2045, 0.7211], ["O", 0.1413, 0.9184, 0.9076], ["Hf", 0.8248, 0.8641, 0.7835], ["Hf", 0.1016, 0.1956, 0.8659], ["O", 0.9354, 0.7759, 0.7642], ["Be", 0.3283, 0.7469, 0.8196], ["O", 0.6907, 0.4546, 0.9073], ["O", 0.7197, 0.9526, 0.8018], ["O", 0.1172, 0.9581, 0.8044], ["O", 0.1013, 0.7626, 0.96], ["Be", 0.7367, 0.0565, 0.8247], ["O", 0.4917, 0.9973, 0.9582], ["O", 0.4956, 0.9561, 0.9034], ["O", 0.1515, 0.5777, 0.7126], ["Be", 0.9542, 0.2268, 0.6788], ["O", 0.5678, 0.5342, 0.6601], ["O", 0.1161, 0.2334, 0.8206], ["Hf", 0.8497, 0.4231, 0.8978]]}, "structure_after_r2scan": {"lattice_angstrom": [[9.567, 5.524, 0.0], [-9.567, 5.524, 0.0], [0.0, 0.0, 45.202]], "sites_fractional": [["Ga", 0.0048, 0.5059, 0.6183], ["Ga", 0.1747, 0.8372, 0.6196], ["Ga", 0.0024, 0.0045, 0.62], ["Ga", 0.1594, 0.3335, 0.6215], ["Ga", 0.3407, 0.6636, 0.6251], ["Ga", 0.3331, 0.1745, 0.6197], ["Ga", 0.5089, 0.5032, 0.621], ["Ga", 0.6732, 0.8386, 0.6201], ["Ga", 0.5012, 0.007, 0.6208], ["Ga", 0.6718, 0.3385, 0.6207], ["Ga", 0.8388, 0.6692, 0.6199], ["Ga", 0.8364, 0.1714, 0.6201], ["N", 0.1801, 0.6731, 0.6069], ["N", 0.3367, 0.0075, 0.6058], ["N", 0.1666, 0.1714, 0.606], ["N", 0.3355, 0.4972, 0.6083], ["N", 0.5014, 0.837, 0.6087], ["N", 0.5037, 0.3359, 0.6066], ["N", 0.673, 0.6717, 0.6056], ["N", 0.8368, 0.0049, 0.6062], ["N", 0.6682, 0.1705, 0.6066], ["N", 0.836, 0.5032, 0.6054], ["N", 0.005, 0.8363, 0.6067], ["N", 0.9999, 0.3371, 0.6052], ["Ga", 0.1698, 0.668, 0.5636], ["Ga", 0.334, 0.0012, 0.563], ["Ga", 0.1667, 0.1677, 0.5632], ["Ga", 0.3333, 0.4996, 0.5644], ["Ga", 0.4991, 0.8332, 0.5644], ["Ga", 0.5006, 0.3339, 0.5634], ["Ga", 0.6676, 0.6672, 0.563], ["Ga", 0.8336, 0.0006, 0.5632], ["Ga", 0.6668, 0.1673, 0.5634], ["Ga", 0.8333, 0.5003, 0.5628], ["Ga", 0.0004, 0.8334, 0.5633], ["Ga", 0.0001, 0.3334, 0.5628], ["N", 0.0, 0.5, 0.5491], ["N", 0.1667, 0.8333, 0.5491], ["N", 0.0, 0.0, 0.5491], ["N", 0.1667, 0.3333, 0.5491], ["N", 0.3333, 0.6667, 0.5491], ["N", 0.3333, 0.1667, 0.5491], ["N", 0.5, 0.5, 0.5491], ["N", 0.6667, 0.8333, 0.5491], ["N", 0.5, 0.0, 0.5491], ["N", 0.6667, 0.3333, 0.5491], ["N", 0.8333, 0.6667, 0.5491], ["N", 0.8333, 0.1667, 0.5491], ["Ga", 0.0, 0.5, 0.5058], ["Ga", 0.1667, 0.8333, 0.5058], ["Ga", 0.0, 0.0, 0.5058], ["Ga", 0.1667, 0.3333, 0.5058], ["Ga", 0.3333, 0.6667, 0.5058], ["Ga", 0.3333, 0.1667, 0.5058], ["Ga", 0.5, 0.5, 0.5058], ["Ga", 0.6667, 0.8333, 0.5058], ["Ga", 0.5, 0.0, 0.5058], ["Ga", 0.6667, 0.3333, 0.5058], ["Ga", 0.8333, 0.6667, 0.5058], ["Ga", 0.8333, 0.1667, 0.5058], ["N", 0.1667, 0.6667, 0.4916], ["N", 0.3333, 1.0, 0.4916], ["N", 0.1667, 0.1667, 0.4916], ["N", 0.3333, 0.5, 0.4916], ["N", 0.5, 0.8333, 0.4916], ["N", 0.5, 0.3333, 0.4916], ["N", 0.6667, 0.6667, 0.4916], ["N", 0.8333, 1.0, 0.4916], ["N", 0.6667, 0.1667, 0.4916], ["N", 0.8333, 0.5, 0.4916], ["N", 0.0, 0.8333, 0.4916], ["N", 1.0, 0.3333, 0.4916], ["Ga", 0.1667, 0.6667, 0.4483], ["Ga", 0.3333, 1.0, 0.4483], ["Ga", 0.1667, 0.1667, 0.4483], ["Ga", 0.3333, 0.5, 0.4483], ["Ga", 0.5, 0.8333, 0.4483], ["Ga", 0.5, 0.3333, 0.4483], ["Ga", 0.6667, 0.6667, 0.4483], ["Ga", 0.8333, 1.0, 0.4483], ["Ga", 0.6667, 0.1667, 0.4483], ["Ga", 0.8333, 0.5, 0.4483], ["Ga", 0.0, 0.8333, 0.4483], ["Ga", 1.0, 0.3333, 0.4483], ["N", 0.0, 0.5, 0.4342], ["N", 0.1667, 0.8333, 0.4342], ["N", 0.0, 0.0, 0.4342], ["N", 0.1667, 0.3333, 0.4342], ["N", 0.3333, 0.6667, 0.4342], ["N", 0.3333, 0.1667, 0.4342], ["N", 0.5, 0.5, 0.4342], ["N", 0.6667, 0.8333, 0.4342], ["N", 0.5, 0.0, 0.4342], ["N", 0.6667, 0.3333, 0.4342], ["N", 0.8333, 0.6667, 0.4342], ["N", 0.8333, 0.1667, 0.4342], ["Ga", 0.0, 0.5, 0.3909], ["Ga", 0.1667, 0.8333, 0.3909], ["Ga", 0.0, 0.0, 0.3909], ["Ga", 0.1667, 0.3333, 0.3909], ["Ga", 0.3333, 0.6667, 0.3909], ["Ga", 0.3333, 0.1667, 0.3909], ["Ga", 0.5, 0.5, 0.3909], ["Ga", 0.6667, 0.8333, 0.3909], ["Ga", 0.5, 0.0, 0.3909], ["Ga", 0.6667, 0.3333, 0.3909], ["Ga", 0.8333, 0.6667, 0.3909], ["Ga", 0.8333, 0.1667, 0.3909], ["N", 0.1667, 0.6667, 0.3767], ["N", 0.3333, 1.0, 0.3767], ["N", 0.1667, 0.1667, 0.3767], ["N", 0.3333, 0.5, 0.3767], ["N", 0.5, 0.8333, 0.3767], ["N", 0.5, 0.3333, 0.3767], ["N", 0.6667, 0.6667, 0.3767], ["N", 0.8333, 1.0, 0.3767], ["N", 0.6667, 0.1667, 0.3767], ["N", 0.8333, 0.5, 0.3767], ["N", 0.0, 0.8333, 0.3767], ["N", 1.0, 0.3333, 0.3767], ["H", 0.3333, 1.0, 0.3542], ["H", 0.1667, 0.1667, 0.3542], ["H", 0.3333, 0.5, 0.3542], ["H", 0.5, 0.8333, 0.3542], ["H", 0.6667, 0.6667, 0.3542], ["H", 0.6667, 0.1667, 0.3542], ["H", 0.8333, 0.5, 0.3542], ["H", 0.0, 0.8333, 0.3542], ["H", 1.0, 0.3333, 0.3542], ["Ga", 0.9933, 0.4921, 0.0052], ["Ga", 0.158, 0.8224, 0.0002], ["Ga", 0.9946, 0.995, 0.9983], ["Ga", 0.1624, 0.3324, 0.0011], ["Ga", 0.3323, 0.6656, 0.0031], ["Ga", 0.3289, 0.1635, 0.999], ["Ga", 0.4997, 0.4967, 0.0005], ["Ga", 0.6676, 0.8381, 0.9997], ["Ga", 0.4993, 0.0003, 0.9997], ["Ga", 0.6621, 0.3261, 0.9985], ["Ga", 0.825, 0.6606, 0.9987], ["Ga", 0.8368, 0.1642, 0.9987], ["N", 0.1635, 0.6622, 0.016], ["N", 0.3273, 0.9944, 0.0126], ["N", 0.161, 0.1624, 0.0132], ["N", 0.3328, 0.4975, 0.0144], ["N", 0.4997, 0.8344, 0.0146], ["N", 0.4969, 0.3284, 0.0141], ["N", 0.6631, 0.6675, 0.0135], ["N", 0.834, 0.9985, 0.0145], ["N", 0.6687, 0.1633, 0.0136], ["N", 0.8252, 0.4961, 0.014], ["N", 0.9939, 0.8284, 0.0134], ["N", 0.9973, 0.3263, 0.0166], ["Ga", 0.1667, 0.6669, 0.0585], ["Ga", 0.3327, 0.9995, 0.0567], ["Ga", 0.1654, 0.1655, 0.0568], ["Ga", 0.3334, 0.4992, 0.0577], ["Ga", 0.501, 0.8344, 0.0576], ["Ga", 0.4998, 0.3324, 0.0571], ["Ga", 0.6664, 0.6673, 0.057], ["Ga", 0.834, 0.0004, 0.0572], ["Ga", 0.6678, 0.1665, 0.0568], ["Ga", 0.8307, 0.4996, 0.0574], ["Ga", 0.9988, 0.833, 0.0568], ["Ga", 0.9995, 0.3311, 0.0586], ["N", 0.0, 0.5, 0.0716], ["N", 0.1667, 0.8333, 0.0716], ["N", 0.0, 0.0, 0.0716], ["N", 0.1667, 0.3333, 0.0716], ["N", 0.3333, 0.6667, 0.0716], ["N", 0.3333, 0.1667, 0.0716], ["N", 0.5, 0.5, 0.0716], ["N", 0.6667, 0.8333, 0.0716], ["N", 0.5, 0.0, 0.0716], ["N", 0.6667, 0.3333, 0.0716], ["N", 0.8333, 0.6667, 0.0716], ["N", 0.8333, 0.1667, 0.0716], ["Ga", 0.0, 0.5, 0.1149], ["Ga", 0.1667, 0.8333, 0.1149], ["Ga", 0.0, 0.0, 0.1149], ["Ga", 0.1667, 0.3333, 0.1149], ["Ga", 0.3333, 0.6667, 0.1149], ["Ga", 0.3333, 0.1667, 0.1149], ["Ga", 0.5, 0.5, 0.1149], ["Ga", 0.6667, 0.8333, 0.1149], ["Ga", 0.5, 0.0, 0.1149], ["Ga", 0.6667, 0.3333, 0.1149], ["Ga", 0.8333, 0.6667, 0.1149], ["Ga", 0.8333, 0.1667, 0.1149], ["N", 0.1667, 0.6667, 0.1291], ["N", 0.3333, 1.0, 0.1291], ["N", 0.1667, 0.1667, 0.1291], ["N", 0.3333, 0.5, 0.1291], ["N", 0.5, 0.8333, 0.1291], ["N", 0.5, 0.3333, 0.1291], ["N", 0.6667, 0.6667, 0.1291], ["N", 0.8333, 1.0, 0.1291], ["N", 0.6667, 0.1667, 0.1291], ["N", 0.8333, 0.5, 0.1291], ["N", 0.0, 0.8333, 0.1291], ["N", 1.0, 0.3333, 0.1291], ["Ga", 0.1667, 0.6667, 0.1724], ["Ga", 0.3333, 1.0, 0.1724], ["Ga", 0.1667, 0.1667, 0.1724], ["Ga", 0.3333, 0.5, 0.1724], ["Ga", 0.5, 0.8333, 0.1724], ["Ga", 0.5, 0.3333, 0.1724], ["Ga", 0.6667, 0.6667, 0.1724], ["Ga", 0.8333, 1.0, 0.1724], ["Ga", 0.6667, 0.1667, 0.1724], ["Ga", 0.8333, 0.5, 0.1724], ["Ga", 0.0, 0.8333, 0.1724], ["Ga", 1.0, 0.3333, 0.1724], ["N", 0.0, 0.5, 0.1865], ["N", 0.1667, 0.8333, 0.1865], ["N", 0.0, 0.0, 0.1865], ["N", 0.1667, 0.3333, 0.1865], ["N", 0.3333, 0.6667, 0.1865], ["N", 0.3333, 0.1667, 0.1865], ["N", 0.5, 0.5, 0.1865], ["N", 0.6667, 0.8333, 0.1865], ["N", 0.5, 0.0, 0.1865], ["N", 0.6667, 0.3333, 0.1865], ["N", 0.8333, 0.6667, 0.1865], ["N", 0.8333, 0.1667, 0.1865], ["Ga", 0.0, 0.5, 0.2298], ["Ga", 0.1667, 0.8333, 0.2298], ["Ga", 0.0, 0.0, 0.2298], ["Ga", 0.1667, 0.3333, 0.2298], ["Ga", 0.3333, 0.6667, 0.2298], ["Ga", 0.3333, 0.1667, 0.2298], ["Ga", 0.5, 0.5, 0.2298], ["Ga", 0.6667, 0.8333, 0.2298], ["Ga", 0.5, 0.0, 0.2298], ["Ga", 0.6667, 0.3333, 0.2298], ["Ga", 0.8333, 0.6667, 0.2298], ["Ga", 0.8333, 0.1667, 0.2298], ["N", 0.1667, 0.6667, 0.244], ["N", 0.3333, 1.0, 0.244], ["N", 0.1667, 0.1667, 0.244], ["N", 0.3333, 0.5, 0.244], ["N", 0.5, 0.8333, 0.244], ["N", 0.5, 0.3333, 0.244], ["N", 0.6667, 0.6667, 0.244], ["N", 0.8333, 1.0, 0.244], ["N", 0.6667, 0.1667, 0.244], ["N", 0.8333, 0.5, 0.244], ["N", 0.0, 0.8333, 0.244], ["N", 1.0, 0.3333, 0.244], ["H", 0.3333, 1.0, 0.2666], ["H", 0.1667, 0.1667, 0.2666], ["H", 0.3333, 0.5, 0.2666], ["H", 0.5, 0.8333, 0.2666], ["H", 0.6667, 0.6667, 0.2666], ["H", 0.6667, 0.1667, 0.2666], ["H", 0.8333, 0.5, 0.2666], ["H", 0.0, 0.8333, 0.2666], ["H", 1.0, 0.3333, 0.2666], ["Be", 0.0038, 0.8821, 0.8376], ["Be", 0.8872, 0.2885, 0.8473], ["O", 0.7158, 0.8994, 0.748], ["O", 0.6743, 0.0261, 0.7069], ["O", 0.58, 0.6798, 0.8564], ["O", 0.8625, 0.8032, 0.7121], ["O", 0.8604, 0.4105, 0.8552], ["O", 0.8423, 0.1828, 0.7521], ["O", 0.3299, 0.6872, 0.9624], ["O", 0.0167, 0.6448, 0.9081], ["Hf", 0.5038, 0.9731, 0.8572], ["Hf", 0.5655, 0.1571, 0.9271], ["O", 0.9941, 0.0434, 0.7618], ["Hf", 0.3947, 0.6076, 0.8795], ["O", 0.0279, 0.4148, 0.9172], ["O", 0.9844, 0.1535, 0.7083], ["Hf", 0.4962, 0.8288, 0.9361], ["O", 0.9592, 0.9581, 0.9569], ["O", 0.8179, 0.1711, 0.6602], ["O", 0.166, 0.3548, 0.9593], ["O", 0.8206, 0.5264, 0.7227], ["Be", 0.0009, 0.3261, 0.9485], ["O", 0.2563, 0.4355, 0.8575], ["O", 0.4792, 0.9089, 0.8153], ["O", 0.6416, 0.692, 0.7816], ["O", 0.8835, 0.3327, 0.7027], ["O", 0.2098, 0.737, 0.8001], ["Hf", 0.2789, 0.1747, 0.8086], ["O", 0.7049, 0.9927, 0.8584], ["O", 0.6769, 0.8835, 0.9596], ["O", 0.2923, 0.6836, 0.9082], ["Be", 0.5512, 0.6633, 0.6702], ["O", 0.0328, 0.5328, 0.6571], ["O", 0.6766, 0.3057, 0.7783], ["O", 0.7504, 0.2154, 0.9058], ["O", 0.4852, 0.0533, 0.6612], ["O", 0.6534, 0.4751, 0.8269], ["Be", 0.247, 0.0817, 0.914], ["O", 0.311, 0.1604, 0.6612], ["O", 0.8247, 0.005, 0.9082], ["Hf", 0.4803, 0.1272, 0.762], ["Hf", 0.1276, 0.9643, 0.7515], ["O", 0.9464, 0.2237, 0.8693], ["O", 0.1815, 0.1824, 0.9085], ["O", 0.3776, 0.3957, 0.8075], ["O", 0.1029, 0.2934, 0.6609], ["Hf", 0.3098, 0.3295, 0.9377], ["O", 0.0592, 0.7446, 0.7172], ["O", 0.3745, 0.6959, 0.7494], ["Be", 0.8968, 0.6901, 0.7326], ["O", 0.2989, 0.1861, 0.8537], ["O", 0.6726, 0.8176, 0.6602], ["O", 0.8561, 0.6562, 0.662], ["Hf", 0.0164, 0.8486, 0.6821], ["O", 0.8437, 0.8118, 0.8278], ["O", 0.3231, 0.9741, 0.8644], ["Hf", 0.9743, 0.8081, 0.9342], ["O", 0.3308, 0.7453, 0.8562], ["Hf", 0.1935, 0.6997, 0.7543], ["Be", 0.3976, 0.1422, 0.8702], ["Be", 0.2525, 0.3861, 0.8252], ["O", 0.3877, 0.6355, 0.6642], ["O", 0.5654, 0.7256, 0.9104], ["Be", 0.7005, 0.5154, 0.6684], ["O", 0.8179, 0.7471, 0.9032], ["O", 0.4257, 0.466, 0.905], ["O", 0.639, 0.2913, 0.9592], ["Be", 0.8179, 0.1257, 0.8914], ["Hf", 0.554, 0.5757, 0.8169], ["O", 0.1493, 0.0213, 0.709], ["Hf", 0.5416, 0.8239, 0.7806], ["Hf", 0.7282, 0.8738, 0.7036], ["O", 0.9941, 0.457, 0.9661], ["O", 0.5599, 0.6854, 0.7062], ["O", 0.7991, 0.6534, 0.9573], ["O", 0.0034, 0.9984, 0.6607], ["O", 0.8861, 0.1677, 0.9589], ["Hf", 0.1746, 0.2014, 0.6887], ["Be", 0.9489, 0.1356, 0.7428], ["O", 0.4601, 0.1664, 0.8061], ["Hf", 0.6619, 0.3043, 0.8238], ["Be", 0.3314, 0.0294, 0.6651], ["Hf", 0.6645, 0.1839, 0.6856], ["O", 0.4145, 0.6598, 0.809], ["O", 0.4968, 0.4869, 0.9593], ["Be", 0.8399, 0.0115, 0.9439], ["O", 0.5572, 0.1788, 0.8591], ["O", 0.1978, 0.8801, 0.6602], ["Be", 0.1414, 0.8167, 0.8144], ["O", 0.5606, 0.0023, 0.7609], ["O", 0.6869, 0.3661, 0.6621], ["Hf", 0.1354, 0.6065, 0.9397], ["O", 0.4068, 0.1615, 0.9062], ["O", 0.2834, 0.9148, 0.7527], ["O", 0.01, 0.5136, 0.7584], ["O", 0.9951, 0.9849, 0.8628], ["Hf", 0.8239, 0.3581, 0.7478], ["O", 0.3119, 0.1737, 0.9588], ["O", 0.2916, 0.3796, 0.71], ["O", 0.0653, 0.7757, 0.8455], ["Hf", 0.185, 0.7904, 0.879], ["Hf", 0.99, 0.5443, 0.6969], ["Hf", 0.637, 0.5789, 0.9241], ["Be", 0.6998, 0.042, 0.7431], ["Hf", 0.7803, 0.8602, 0.8723], ["O", 0.2992, 0.1511, 0.7632], ["Hf", 0.3489, 0.5779, 0.709], ["O", 0.7852, 0.2056, 0.8225], ["O", 0.6002, 0.2201, 0.7244], ["O", 0.1551, 0.9198, 0.9101], ["Hf", 0.8386, 0.8622, 0.7841], ["Hf", 0.117, 0.1952, 0.8667], ["O", 0.9476, 0.7737, 0.764], ["Be", 0.3411, 0.7456, 0.8201], ["O", 0.6978, 0.4517, 0.9077], ["O", 0.7346, 0.9525, 0.802], ["O", 0.1263, 0.9526, 0.8065], ["O", 0.1021, 0.7596, 0.961], ["Be", 0.7506, 0.0547, 0.8252], ["O", 0.4974, 0.9982, 0.9584], ["O", 0.5124, 0.9587, 0.9035], ["O", 0.1779, 0.5921, 0.712], ["Be", 0.9454, 0.2374, 0.6835], ["O", 0.5718, 0.5343, 0.6603], ["O", 0.1308, 0.2314, 0.8214], ["Hf", 0.8606, 0.4272, 0.8979]]}, "definitions": "The barrier for holes is the channel's valence edge less the insulator's, and that for electrons is the insulator's conduction edge less the channel's. By our own rule, the glass's valence edge passes over one filled level for every 20 anions, which in oxides usually puts it 0.2 to 0.7 eV under the highest, and with nitrogen can put it further. Its conduction edge passes over up to as many empty levels that are spread over fewer than ten atoms.", "run_times": ["r²SCAN and HSE06 on the channel's crystal (4 atoms): 11 s on 16 vCPUs (Intel Xeon).", "melt, quench and vibrations of the glass with PET-MAD, 6 runs (112 atoms): 1,056 to 1,323 s each on 4 vCPUs (Intel Xeon).", "r²SCAN relaxation of the glass in the DFT code, 6 runs (112 atoms): 329 to 565 s each on 16 vCPUs (Intel Xeon).", "levels of the glass in the DFT code, once with HSE06 and twice with dielectric-dependent PBE0, 6 runs (112 atoms): 555 to 1,049 s each on 16 vCPUs (Intel Xeon).", "melt and quench of the insulator on the channel with PET-MAD, 10 runs (294 atoms): 587 to 2,249 s each on 16 vCPUs (AMD EPYC, Intel Xeon).", "r²SCAN relaxation of the stack in the DFT code, 10 runs (384 atoms): 339 to 1,021 s each on 16 vCPUs (Intel Xeon)."]}